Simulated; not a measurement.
{"formula": "YAu3Zn9", "space_group": "C2/m", "property": "plasma frequency and Fermi velocity", "method": {"name": "r²SCAN", "program": "The DFT code and BoltzTraP2 26.3.1", "known_error": "In our tests on 28 metals, its plasma frequencies missed the measured ones by 13% in the median and were mostly too high, most of all in the magnets Fe and FeSn, at 1.7 and 2.6 times the measured."}, "notes": ["BoltzTraP2 interpolated the bands from 6129 irreducible k-points. The sums over the Fermi surface are at 300 K, without spin–orbit coupling. The plasma frequency is Drude's, unscreened. All electrons are taken to have one mean free path λ, which isn't calculated. Correlations that make electrons heavier are left out."], "structure": {"cell": {"a": 5.419, "b": 12.537, "c": 6.789, "beta": 112.95}, "sites": [["Y", "2a", 0, 0, 0], ["Au", "2c", 0, 0, 0.5], ["Au", "4e", 0.25, 0.25, 0], ["Zn", "2d", 0, 0.5, 0.5], ["Zn", "8j", 0.0992, 0.395, 0.2157], ["Zn", "8j", 0.1881, 0.1769, 0.3593]], "relaxed_in": "r²SCAN", "starting_structure": "a calculated one from the Alexandria database"}, "values": {"plasma_frequency_eV": 5.04, "rms_fermi_velocity_1e5_m_per_s": 6.72, "resistivity_times_mean_free_path_1e-16_ohm_m2": 14.1, "lowest_plasma_frequency_eV": 4.56, "highest_plasma_frequency_eV": 5.75, "resistivity_times_mean_free_path_along_best_axis_1e-16_ohm_m2": 11.7, "resistivity_times_mean_free_path_along_worst_axis_1e-16_ohm_m2": 16.5}, "ground_state": {"method": "r²SCAN", "program": "dft", "energy_above_hull_meV_per_atom": 61, "magnetic_order": "none"}, "notes_on_the_results": {"notes": ["The plasma frequency is 5.75 eV at 3° from a, 4.72 at 3° from the normal to the ab plane and 4.56 along b, with a root mean square of 5.04. On their own k-mesh, these sums have 0.35 states per eV and atom at the Fermi level.", "The resistivity times λ is 11.7 × 10⁻¹⁶ Ω m² at 3° from a, 14.8 at 3° from the normal to the ab plane and 16.5 along b, with a harmonic mean of 14.1."]}, "run_times": {"this_property": ["r²SCAN single point with band energies, 13 runs (13 atoms, 240 k-points): from 27 s (bands at 275 k-points) to 1.9 min (bands at 1,532 k-points) on 16 vCPUs (Intel Xeon), summing to 12 min.", "BoltzTraP2, band interpolation and Boltzmann transport, 4 runs (13 atoms, 7 bands): from 7 s (275 irreducible k-points) to 22 s (2,050 irreducible k-points) on 4 vCPUs (AMD EPYC), summing to 46 s.", "BoltzTraP2, band interpolation and Boltzmann transport (13 atoms, 7 bands, 6,129 irreducible k-points): 99 s on 32 vCPUs (AMD EPYC).", "Together these used 4.2 vCPU-hours."]}}